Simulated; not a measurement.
{"formula": "Sr2Zn3Sn", "space_group": "Fmmm", "property": "Bader charges", "method": {"name": "r²SCAN, with Bader's analysis of the density", "program": "our DFT code", "known_error": "In our tests on over 100 crystals, our DFT code's and VASP's mean charges of an element differed by 0.01 e in the median, and by about 0.3 e at most, in perchlorates, where our DFT code's match a calculation with all the electrons."}, "notes": ["Sites are numbered by element in the order of the structure's list, and are given only where an element's atoms differ by 0.05 e or more.", "A Bader charge is not an oxidation state: in a salt it's usually smaller, and in an alloy it also counts how the atoms share the space.", "Our own script averages the atoms' charges, and gives any maximum of the density on a bond between two like atoms of a non-metal or metalloid to those atoms.", "Electrons between the atoms, as in an electride, count as an atom's unless the density has a maximum there.", "The values leave out spin–orbit coupling."], "structure": {"cell": {"a": 8.566, "b": 9.287, "c": 15.93}, "sites": [["Sr", "8f", 0.25, 0.25, 0.25], ["Sr", "8g", 0.239, 0, 0], ["Zn", "8i", 0, 0, 0.163], ["Zn", "16m", 0, 0.2459, 0.0801], ["Sn", "8i", 0, 0, 0.3357]], "relaxed_in": "r²SCAN", "starting_structure": "a calculated one from the Alexandria database"}, "values": {"mean_charges_e": {"Sr": 1.37, "Zn": -0.52, "Sn": -1.17}, "charges_of_unlike_sites_e": {"Zn1": -0.47, "Zn2": -0.55}, "mean_basin_volumes_Å3": {"Sr": 20.6, "Zn": 26.1, "Sn": 39.0}}, "ground_state": {"method": "r²SCAN", "program": "our DFT code", "energy_above_hull_meV_per_atom": 63, "magnetic_order": "none"}, "run_times": {"this_property": ["Our DFT code, r²SCAN single point with Bader charges (12 atoms, 288 k-points): 17 s on 16 vCPUs (AMD EPYC)."]}}